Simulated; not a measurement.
{"formula": "KCuAlF6", "space_group": "Pnma", "property": "band gap and magnetic moments under pressure", "method": {"name": "r²SCAN, from cells of slightly less and more volume with the shape and atoms relaxed, at 0 K", "program": "dft", "known_error": "In our tests of r²SCAN on nine mostly stiff crystals without moments, the gap's dE/d ln V was on average 1.0 eV from the measured one and its dE/dP 7 meV per GPa, though a soft crystal's error per GPa can be many times that, and those tests say nothing of a magnet's slopes."}, "notes": ["The remaining notes are on the crystal's structure and ground state.", "r²SCAN can choose the wrong magnetic order, or give one to a crystal that really has none."], "caution": "Some of these results are doubtful; see the notes after them.", "structure": {"cell": {"a": 6.632, "b": 7.039, "c": 9.739}, "sites": [["K", "4c", 0.0141, 0.25, 0.3814], ["Cu", "4c", 0.1839, 0.25, 0.7382], ["Al", "4a", 0, 0, 0], ["F", "4c", 0.0679, 0.25, 0.0135], ["F", "4c", 0.4252, 0.25, 0.8379], ["F", "8d", 0.1139, 0.5092, 0.8322], ["F", "8d", 0.2387, 0.5574, 0.0751]], "relaxed_in": "r²SCAN", "starting_structure": "a calculated one from the Materials Project"}, "values": {"gap_slope_with_pressure_meV_per_GPa": 18.4, "gap_slope_with_log_volume_eV": -0.99, "least_direct_gap_slope_with_log_volume_eV": -0.99, "log_moment_slope_with_log_volume": -0.02, "hydrostatic_bulk_modulus_GPa": 53.9}, "ground_state": {"method": "r²SCAN", "program": "dft", "energy_above_hull_meV_per_atom": 0, "band_gap_eV": 1.38, "magnetic_order": "antiferromagnetic"}, "notes_on_the_results": {"notes": ["With 2% less and more volume (steps of 0.02 in ln V), and the shape and atoms relaxed, in the same magnetic order, the pressure changes by +1.15 and −1.01 GPa, which is a bulk modulus of 53.9 GPa. Each 1% of volume changes a by 0.38%, b by 0.23% and c by 0.40%.", "The r²SCAN gap changes by +19 meV when squeezed and by −20 meV when stretched, so dE/d ln V is −0.99 eV and dE/dP is 18.4 meV per GPa.", "The gap stays direct, so the least direct gap has nearly the same slope.", "The integral of the spin density's size, which is 0.11 μB per atom, changes by +0.04% when squeezed and by −0.06% when stretched, so d ln m/d ln V is −0.02.", "In this method a strain lowers the structure's energy, so it is mechanically unstable, and these results are for it with its symmetry kept.", "A slope of under 1 eV in the volume is within the method's error, so even its sign is unsure.", "The remaining notes are on the crystal's structure and ground state.", "Without a U, the gap in r²SCAN of a compound with moments on an open d shell can be several times too narrow."]}, "run_times": {"this_property": ["r²SCAN relaxation in a fixed cell, 6 runs (36 atoms, 90 k-points, spin-polarised): from 52 s (4 steps) to 3.4 min (5 steps) on 16 vCPUs, summing to 11 min.", "r²SCAN single point with band energies, 3 runs (36 atoms, 90 k-points, spin-polarised): from 39 s to 1.8 min (both of those: bands at 53 k-points) on 16 vCPUs, summing to 4.1 min.", "Together these used 4.0 vCPU-hours."]}}